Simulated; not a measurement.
{"formula": "Rb2CdBr3Cl", "space_group": "Immm", "property": "relaxed structure and formation energy", "method": {"name": "r²SCAN+rVV10", "program": "dft"}, "notes": ["A learned potential took the relaxation's first steps, and DFT finished it. No distortion of lower symmetry was looked for, except any that an order of spins or orbitals brings, so the crystal may be unstable against one.", "The hull is built from a list of measured and predicted phases of these elements, in the same method. Most of those were relaxed by a learned potential and then loosely by DFT, which in a few left the potential's cell as it was.", "A label such as Br1 counts that element's sites, in the structure's order.", "The formation energy is relative to bcc Rb, hcp Cd, solid Br₂ and Cl₂ molecules.", "Our list of phases has no other structure of this formula, so none was compared.", "The gap of a halide in r²SCAN+rVV10 is typically 25 to 35% too narrow, by our tests."], "values": {"formation_energy_eV_per_atom": -1.688, "energy_above_hull_meV_per_atom": 17, "cohesive_energy_eV_per_atom": 2.94, "band_gap_eV": 3.21, "gap_is_direct": false, "least_direct_gap_eV": 3.45, "density_g_per_cm3": 3.88, "volume_Å3_per_atom": 34.12, "magnetic_order": "none", "dimensions_of_bonding": 3, "is_polar": false, "nearest_neighbours_Å": {"Cd–Cl": 2.61, "Cd–Br": 2.71, "Rb–Br": 3.37}, "neighbours": {"Rb": "7 Br (1 at 3.37, 2 at 3.50 and 4 at 3.78 Å) and 2 Cl at 3.57 Å", "Cd": "2 Cl at 2.61 Å and 4 Br (2 at 2.71 and 2 at 2.75 Å) [CdCl₂Br₄ octahedron]", "Br1": "2 Cd at 2.71 Å (180° apart) and 4 Rb at 3.50 Å", "Br2": "1 Cd at 2.75 Å and 5 Rb (1 at 3.37 and 4 at 3.78 Å)", "Cl": "2 Cd at 2.61 Å (180° apart) and 4 Rb at 3.57 Å"}, "lowest_mixture_of_other_formulas": [{"formula": "RbCdBr3", "space_group": "Pnma", "share_of_atoms": 0.476, "formation_energy_eV_per_atom": -1.463, "structure_is_from": "the Materials Project"}, {"formula": "Rb4CdBr6", "space_group": "R-3c", "share_of_atoms": 0.262, "formation_energy_eV_per_atom": -1.758, "structure_is_from": "the Materials Project"}, {"formula": "Rb4CdCl6", "space_group": "R-3c", "share_of_atoms": 0.262, "formation_energy_eV_per_atom": -2.092, "structure_is_from": "the Materials Project"}], "energy_above_that_mixture_meV_per_atom": 17}, "structure": {"cell": {"a": 5.217, "b": 5.42, "c": 16.896}, "sites": [["Rb", "4i", 0, 0, 0.3622], ["Cd", "2a", 0, 0, 0], ["Br", "2d", 0.5, 0, 0.5], ["Br", "4i", 0, 0, 0.1625], ["Cl", "2b", 0, 0.5, 0.5]], "relaxed_in": "r²SCAN+rVV10", "before_relaxation": {"source": "a calculated one from the Alexandria database", "space_group": "Immm", "cell": {"a": 5.375, "b": 5.564, "c": 17.134}, "sites": [["Rb", "4i", 0, 0, 0.3625], ["Cd", "2a", 0, 0, 0], ["Br", "2d", 0.5, 0, 0.5], ["Br", "4i", 0, 0, 0.1608], ["Cl", "2b", 0, 0.5, 0.5]]}}, "notes_on_the_results": {"notes": ["Through its 4 Br and 2 Cl, Cd shares corners with 4 Cd (Cd–Cl/Br–Cd 180°). That count leaves out Rb.", "No moments survive from a start with parallel spins.", "The band gap is indirect, from the zone-boundary point k = (0, 0.5, 0.5) to Γ. The least direct gap lies at Γ. Here k is in the reciprocal axes of the conventional cell."], "on_the_method": {"known_error": "On compounds with a large volume per atom in our tests, it missed measured formation enthalpies by 0.06 eV per atom and volumes by 1.7% on average. Its competing phases and elements may have used any of our builds. Put on one zero, their energies agreed within 0.13 meV per atom in nine of ten, but about one magnetic run in fifty ended in another state."}}, "run_times": {"relaxation_and_ground_state": ["The learned potential PET-MAD, first guess at the structure, which DFT may not use (7 atoms): 13 s on 4 vCPUs (AMD EPYC).", "r²SCAN+rVV10 single point, 2 runs (7 atoms): 12 s (36 k-points, spin-polarised) and 15 s (147 k-points) on 4 vCPUs (Intel Xeon).", "r²SCAN+rVV10 relaxation (7 atoms, 36 k-points, 6 steps): 13 s on 4 vCPUs (Intel Xeon).", "r²SCAN+rVV10 single point with band energies, 2 runs (7 atoms, 36 k-points): 9 s (bands at 22 k-points) and 13 s (bands at 63 k-points) on 4 vCPUs (Intel Xeon).", "Together these used 5.0 vCPU-minutes."]}}